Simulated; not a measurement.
{"formula": "MnNiGe", "space_group": "P-62m", "property": "Bader charges", "method": {"name": "r²SCAN, with Bader's analysis of the density", "program": "our DFT code", "known_error": "In our tests on over 100 crystals, our DFT code's and VASP's mean charges of an element differed by 0.01 e in the median, and by about 0.3 e at most, in perchlorates, where our DFT code's match a calculation with all the electrons."}, "notes": ["Sites are numbered by element in the order of the structure's list, and are given only where an element's atoms differ by 0.05 e or more.", "A Bader charge is not an oxidation state: in a salt it's usually smaller, and in an alloy it also counts how the atoms share the space.", "Our own script averages the atoms' charges, and gives any maximum of the density on a bond between two like atoms of a non-metal or metalloid to those atoms.", "Electrons between the atoms, as in an electride, count as an atom's unless the density has a maximum there.", "The remaining notes are on the crystal's structure and ground state.", "r²SCAN can give a metal moments that are too large, or that the real one lacks, and can choose the wrong order.", "r²SCAN's large moments on Mn made several metals' volumes over 5% too large in our tests."], "caution": "The crystal's structure or ground state is in some doubt; see the notes after the results.", "values": {"mean_charges_e": {"Mn": 0.78, "Ni": -0.3, "Ge": -0.48}, "charges_of_unlike_sites_e": {"Ge1": -0.32, "Ge2": -0.56}, "mean_basin_volumes_Å3": {"Mn": 11.4, "Ni": 12.5, "Ge": 15.8}}, "structure": {"cell": {"a": 6.125, "c": 3.67}, "sites": [["Mn", "3f", 0.4251, 0, 0], ["Ni", "3g", 0.7527, 0, 0.5], ["Ge", "1a", 0, 0, 0], ["Ge", "2d", "1/3", "2/3", 0.5]], "relaxed_in": "r²SCAN", "starting_structure": "a calculated one from the Alexandria database"}, "ground_state": {"method": "r²SCAN", "program": "our DFT code", "energy_above_hull_meV_per_atom": 0, "magnetic_order": "ferromagnetic", "kind_of_order_is_decided_in_this_method": false}, "notes_on_the_results": {"notes": ["The remaining notes are on the crystal's structure and ground state.", "The magnetic order is undecided, since the lowest states are too close to rank with confidence."]}, "run_times": {"this_property": ["Our DFT code, r²SCAN single point with Bader charges (9 atoms, 1,024 k-points, spin-polarised): 87 s on 4 vCPUs (AMD EPYC)."]}}